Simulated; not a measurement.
{"formula": "PtSO4", "space_group": "P4_2/m", "property": "effective masses", "method": {"name": "r²SCAN without spin–orbit coupling or phonons, as the bare bands' conductivity masses, averaged over each edge's carriers at 300 K", "program": "The DFT code and BoltzTraP2 26.3.1"}, "notes": ["A carrier's mass is the harmonic mean over directions.", "The distance to the next band is the least at one k-point, among the states within 0.1 eV of the edge.", "Spin–orbit coupling on its heavy atoms can change the masses markedly.", "The remaining notes are on the crystal's structure and ground state.", "In our tests on compounds of Rh, Ir, Pd, Pt or Au with oxygen or a halogen, the gap in r²SCAN was typically 30 to 50% narrower than HSE06's, which may itself be too wide.", "With spin–orbit coupling a gap in r²SCAN is usually too narrow, so it needn't be nearer the real one than the gap without."], "caution": "Some of these results are doubtful; see the notes after them.", "values": {"electron_mass_mₑ": 6.9, "electron_masses_by_direction_mₑ": {"in the ab plane": 8.6, "along c": 4.9}, "electron_density_of_states_mass_mₑ": 9.1, "effective_density_of_conduction_states_at_300_K_per_cm3": 6.9e+20, "conduction_bottom_at": "Z", "distance_to_the_next_conduction_band_eV": 0.0, "hole_mass_mₑ": 3.2, "hole_masses_by_direction_mₑ": {"in the ab plane": 2.5, "along c": 7.5}, "hole_density_of_states_mass_mₑ": 5.5, "effective_density_of_valence_states_at_300_K_per_cm3": 3.2e+20, "valence_top_at": "M", "distance_to_the_next_valence_band_eV": 0.0}, "structure": {"cell": {"a": 4.321, "c": 8.829}, "sites": [["Pt", "2c", 0, 0.5, 0], ["S", "2e", 0, 0, 0.25], ["O", "8k", 0.1874, 0.2173, 0.1571]], "relaxed_in": "r²SCAN", "starting_structure": "a calculated one from the Open Quantum Materials Database"}, "ground_state": {"method": "r²SCAN", "program": "dft", "energy_above_hull_meV_per_atom": 0, "magnetic_order": "none"}, "notes_on_the_results": {"notes": ["Two bands meet at the conduction bottom.", "Two bands meet at the valence top.", "The remaining notes are on the crystal's structure and ground state.", "An estimate puts this formula's other structure higher. It rests on a stored DFT result in the DFT code's r²SCAN+rVV10, shifted by a fit to the scale of the DFT code's r²SCAN. Only the shift depends on a structure that a learned potential relaxed."], "on_the_method": {"known_error": "We have no test on bands as narrow as its electrons' and holes', whose masses depend strongly on the functional, and whose real carriers often hop as small polarons."}}, "run_times": {"this_property": ["r²SCAN single point with band energies (12 atoms, 64 k-points, bands at 52 k-points): 10 s on 4 vCPUs (AMD EPYC).", "r²SCAN single point with band energies, 4 runs (12 atoms, 64 k-points): from 9 s (bands at 320 k-points) to 11 s (bands at 158 k-points) on 16 vCPUs (AMD EPYC), summing to 39 s.", "BoltzTraP2, band interpolation and Boltzmann transport (12 atoms, 5 bands, 453 irreducible k-points): 8 s on 4 vCPUs (AMD EPYC).", "Together these used 12 vCPU-minutes."]}}